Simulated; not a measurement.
{"formula": "BaMg3(CO3)4", "space_group": "R32", "property": "point defect", "of": {"defect": "Mg on Ba's site"}, "method": {"name": "DD-RSH-CAM supercell at one k-point, with the atoms held where r²SCAN left them after a search in PBEsol, and corrected for its size", "program": "VASP 6.6.1, with our DFT code for the band gap and the permittivities, and pydefect 0.10.1 for the correction"}, "notes": ["Charges from +2 to −2 were calculated, in a supercell of 80 atoms whose images lie 9.6 Å apart. There, at one mean-value k-point, away from Γ, VASP relaxed 16 defect structures with PBEsol, and then, with r²SCAN, the best at each charge that the defect held. A relaxation stops, often at its first step in the second functional, once it is predicted to gain under 4 meV more in the first or 8 meV in the second, and that gain is counted. One that runs out of steps may have up to 50 meV left. The size correction (after Kumagai and Oba) uses a static permittivity of 8 to 20 by axis.", "VASP then ran DD-RSH-CAM on four of the defect's structures and on the perfect cell, with the atoms held. Those are the states that were stable in r²SCAN or might become so, and the hybrid hasn't tested any other charge. The valence-band top is the perfect cell's highest level, moved by r²SCAN's step from its k-point to the true top, and the gap of 9.8 eV is DD-RSH-CAM's by our DFT code. DD-RSH-CAM's share of exact exchange falls from 100% at short range to 37% at long range, which is the inverse of the crystal's electronic permittivity, and is half way between at 0.3 Å.", "An electron that might trap itself beside it wasn't sought. This Mg has its usual valence at a charge of 0, so at −2 the last electrons may be trapped on the host's atoms beside it. Only the nearest neighbours are listed, so longer bonds may be left out.", "In our tests on nine oxides of Zn, Cd or main-group metals, DD-RSH-CAM's gap was always wider than the measured one, by 0.7 eV on average. So this gap may be too wide, and levels may lie nearer one edge or both than is given.", "The remaining notes are on the crystal's structure and ground state.", "The gap in r²SCAN is typically 20 to 30% too narrow, by our tests."], "caution": "Some of these results are doubtful; see the notes after them.", "structure": {"cell": {"a": 9.638, "c": 8.128}, "sites": [["Ba", "3a", 0, 0, 0], ["Mg", "9d", 0.5488, 0, 0], ["C", "3b", 0, 0, 0.5], ["C", "9e", 0.4496, 0, 0.5], ["O", "9e", 0.5854, 0, 0.5], ["O", "9e", 0.8659, 0, 0.5], ["O", "18f", 0.0121, 0.2164, 0.2007]], "relaxed_in": "r²SCAN", "starting_structure": "a calculated one from the Alexandria database"}, "values": {"host_band_gap_eV": 9.82, "stable_charges": null, "transition_levels": [{"charges": "+1/0", "above_valence_band_eV": null, "below_conduction_band_eV": null}, {"charges": "0/-1", "above_valence_band_eV": null, "below_conduction_band_eV": null}, {"charges": "-1/-2", "above_valence_band_eV": null, "below_conduction_band_eV": null}]}, "ground_state": {"method": "r²SCAN", "program": "our DFT code", "energy_above_hull_meV_per_atom": 36, "magnetic_order": "none"}, "notes_on_the_results": {"notes": ["The study in r²SCAN has these doubts. At a charge of −1, but for the move of the conduction-band bottom to HSE06's, electrons are bound hardly more deeply than in the perfect crystal, if at all, and may lie on the host. So that charge isn't counted. A hole traps itself beside it by 1.13 eV, and in the perfect crystal by 1.21 eV, so the defect hardly binds it, and the energy and levels at a charge of +1 aren't counted. Whether a charge more negative than 0 is stable isn't known, since that turns on an energy that this method can't give. The hybrid ran only on its structures, so a level beside a charge of +1 and −1 isn't settled here either.", "As the Fermi level rises through the gap, the defect's charge seems to go from +1 to 0, then −1, then −2. (+1/0) isn't settled, and came out 1.83 eV above the valence-band top and 7.99 eV below the conduction-band bottom. (0/−1) isn't settled, and came out 8.07 eV above the valence-band top and 1.75 eV below the conduction-band bottom. (−1/−2) isn't settled, and came out 8.22 eV above the valence-band top and 1.60 eV below the conduction-band bottom.", "Counting from the valence-band top, the study from r²SCAN's energies, in HSE06's gap of 6.8 eV, has (+1/0) at 1.13 eV; (0/−1) at 5.92 eV; (−1/−2) at 6.18 eV. That puts (+1/0) 5.68 eV, (0/−1) 0.89 eV and (−1/−2) 0.63 eV below HSE06's conduction-band bottom. That study's energy at a charge of +1 isn't plain r²SCAN's, whose self-interaction tends to spread a carrier. The trapped hole's energy is taken from its orbital, as calculated in the same structure without that carrier. Not all of that study's levels are settled.", "At a charge of 0, it has 6 O at 2.18 Å and 6 C at 2.97 Å, where Ba had 6 O at 2.60 Å and 6 C at 3.13 Å. At a charge of −1, with one unpaired electron and 60% of the atoms' spin on one C, it has 6 O at 2.02 to 2.28 Å and 6 C at 2.96 to 3.08 Å, where Ba had 6 O at 2.60 Å and 6 C at 3.13 Å. At a charge of +1, with one unpaired electron and 70% of the atoms' spin on one O, it has 6 O at 2.16 to 2.21 Å and 6 C at 2.97 Å, where Ba had 6 O at 2.60 Å and 6 C at 3.13 Å. At a charge of −2, it has 5 O at 1.96 to 2.26 Å and 4 C at 2.58 to 3.08 Å, where Ba had 6 O at 2.60 Å and 6 C at 3.13 Å (of which 2 C are now 3.67 to 3.81 Å away and 2 O are now 2.97 to 3.09 Å away), and lies 0.8 Å off the site.", "At a charge of +1, DD-RSH-CAM leaves a force of 4.4 eV/Å, net of any in the perfect cell, on an atom, so that state might gain up to some tenths of an eV by relaxing. With self-interaction taken out, the study in r²SCAN traps a hole 1.13 eV from the valence-band top, at a charge of +1. Methods can differ by half an eV or more on such a carrier, even on one structure."], "on_the_method": {"known_error": "This sort of defect wasn't checked systematically, but donors' levels deeper than 0.1 eV were 0.4 eV from measured ones on average, and anion vacancies' 0.2 eV."}}, "run_times": {"this_property": ["Our DFT code, r²SCAN DFPT permittivity and Born charges with their ground state (20 atoms, 54 k-points, further k-points of its own for the field's response): 9 s on 16 vCPUs (AMD EPYC).", "Our DFT code, RPA@r²SCAN dielectric matrix at one q-point with its ground state (20 atoms, 4 k-points, 909 empty bands, 150 eV screening cutoff): 21 s on 16 vCPUs (Intel Xeon).", "Our DFT code, DD-RSH-CAM single point (20 atoms, 3×3×3 k-mesh): 39 s on 16 vCPUs (Intel Xeon).", "Our DFT code, DD-RSH-CAM's screened stand-in single point with band energies (20 atoms, 3×3×3 k-mesh, bands at 4 k-points): 30 s on 16 vCPUs (AMD EPYC).", "Our DFT code, r²SCAN single point (20 atoms, 54 k-points): 11 s on 4 vCPUs (AMD EPYC).", "Our DFT code, HSE06 single point with band energies (20 atoms, 3×3×3 k-mesh, bands at 4 k-points): 45 s on 16 vCPUs (AMD EPYC).", "Our DFT code, r²SCAN single point with band energies (20 atoms, 100 k-points, bands at 4 k-points): 13 s on 4 vCPUs (AMD EPYC).", "Our DFT code, r²SCAN DFPT Γ-point phonons, permittivity and Born charges with their ground state (20 atoms, 54 k-points, further k-points of its own for the field's response): 33 s on 16 vCPUs (AMD EPYC).", "pydefect, finite-size charge corrections, 22 runs: 2 to 4 s each on 4 vCPUs, summing to 55 s.", "Its runs, timed or not, include those on the perfect crystal, and the semilocal search for the defect's structures."]}}